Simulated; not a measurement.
{"formula": "InGaO3", "space_group": "P6_3/mmc", "property": "point defect", "of": {"defect": "Ga on In's site"}, "method": {"name": "HSE06 supercell at one k-point, with the atoms relaxed from where r²SCAN left them after a search in PBEsol, and corrected for its size, with r²SCAN's changes of energy in a larger supercell of 190 atoms", "program": "VASP 6.6.1, with our DFT code for the band gap and the permittivities, and pydefect 0.10.1 for the correction", "known_error": "This sort of defect wasn't checked systematically, but donors' levels deeper than 0.1 eV were 0.3 eV from measured ones on average, and anion vacancies' 0.5 eV; those tests had no larger supercell and no relaxation in the hybrid."}, "notes": ["Charges from +2 to −2 were calculated, in a supercell of 90 atoms whose images lie 10.0 Å apart. There, at one mean-value k-point, away from Γ, VASP relaxed 19 defect structures with PBEsol, and then, with r²SCAN, the best at each charge that the defect held. A relaxation stops, often at its first step in the second functional, once it is predicted to gain under 4 meV more in the first or 8 meV in the second, and that gain is counted. One that runs out of steps may have up to 50 meV left. The size correction (after Kumagai and Oba) uses a static permittivity of 9.6 to 16.1 by axis.", "An electron that might trap itself beside it wasn't sought.", "The remaining notes are on the crystal's structure and ground state.", "The gap of an oxide of Zn, Cd, In or tetravalent Sn in r²SCAN is often half the real one."], "caution": "Some of these results are doubtful; see the notes after them.", "structure": {"cell": {"a": 3.321, "c": 12.045}, "sites": [["In", "2a", 0, 0, 0], ["Ga", "2c", "1/3", "2/3", 0.25], ["O", "2b", 0, 0, 0.25], ["O", "4f", "1/3", "2/3", 0.0875]], "relaxed_in": "r²SCAN", "starting_structure": "a measured one from the Crystallography Open Database"}, "values": {"stable_charges": null, "transition_levels": null}, "ground_state": {"method": "r²SCAN", "program": "our DFT code", "energy_above_hull_meV_per_atom": 0, "magnetic_order": "none"}, "notes_on_the_results": {"notes": ["VASP then relaxed the perfect cell and three of the defect's structures in HSE06, on the same lattice. The perfect cell's atoms hardly moved. The valence-band top is the perfect cell's highest level, moved by r²SCAN's step from its k-point to the true top, and the gap of 3.3 eV is HSE06's by our DFT code.", "With r²SCAN, VASP also relaxed the states that are stable or nearly so in a larger supercell, of 190 atoms whose images lie 13.8 Å apart, and corrected them likewise. That changed their energies by −0.06 eV at +1 and −0.01 eV at 0. HSE06 wasn't run in that cell, and its energies at those charges are given the same changes.", "Its levels in HSE06 aren't settled, since the study in r²SCAN, with self-interaction taken out, traps a hole on it, and the hybrid binds it less than that study does, and by under 0.6 eV if at all, starting from a structure from that study.", "Counting from the valence-band top, the study from r²SCAN's energies, in the same gap, has (+1/0) at 0.63 eV. That study's energy at a charge of +1 isn't plain r²SCAN's, whose self-interaction tends to spread a carrier. The trapped hole's energy is taken from its orbital, as calculated in the same structure without that carrier. Not all of that study's levels are settled.", "These further numbers aren't settled. By HSE06's own states, at +2, +1 and 0, (+1/0) lies 0.30 eV above the valence-band top."]}, "run_times": {"this_property": ["Our DFT code, r²SCAN single point (10 atoms, 98 k-points): 6 s on 4 vCPUs (Intel Xeon Platinum 8259CL).", "Our DFT code, HSE06 single point with band energies (10 atoms, 98 k-points, bands at 5 k-points): 22 s on 16 vCPUs (AMD EPYC).", "Our DFT code, r²SCAN single point with band energies (10 atoms, 243 k-points, bands at 4 k-points): 4 s on 4 vCPUs (AMD EPYC 9R05).", "Our DFT code, r²SCAN DFPT Γ-point phonons, permittivity and Born charges with their ground state (10 atoms, 192 k-points, further k-points of its own for the field's response): 4 s on one H100 GPU.", "pydefect, finite-size charge corrections, 22 runs: 2 to 7 s each on 4 vCPUs (AMD EPYC), summing to 55 s.", "Its runs, timed or not, include those on the perfect crystal, and the semilocal search for the defect's structures."]}}